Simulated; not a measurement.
{"formula": "PrBi2O4Cl", "space_group": "P4/mmm", "property": "Seebeck coefficient against doping and temperature", "of": {"carriers": "electrons"}, "method": {"name": "Boltzmann equation at a constant relaxation time, on HSE06's bands without spin–orbit coupling, as our own script fitted them to its levels and r²SCAN's", "program": "Our DFT code and BoltzTraP2 26.3.1", "known_error": "In our only tests with gaps over 1 eV in r²SCAN, on three oxides and TiCoSb, whose gaps reach 2.2 eV, it fell short of all 14 measured coefficients, typically by a third. Those tests were with spin–orbit coupling. Our checks add no k-points between the lines that a note describes, so a value can occasionally be off by several times what they show, above all where many bands cross near an edge, as in a supercell."}, "notes": ["Each mass is that of one parabolic band with as many electrons and the same conductivity or Seebeck coefficient.", "The values without an axis are for grains of all orientations side by side.", "While one sign of carrier conducts, the coefficient depends on how the relaxation time changes with energy, and not on its length. The second set of values has scattering in proportion to the density of states, which in doped crystals missed measurements by more, nearly always falling short, and sometimes had the wrong sign.", "The highest power factor is sought among the dopings of 10¹⁷ to 10²¹ per cm³ that give the coefficient the carriers' own sign, and leave the Fermi level within 0.5 eV of the gap.", "Doping only moves the Fermi level in the static crystal's bands, which is crude at 10²¹ per cm³. Phonon drag and polarons are left out, and whether the crystal can be so doped or so heated isn't calculated.", "The remaining notes are on the crystal's structure and ground state.", "Pr is calculated as trivalent, with its 4f electrons held in the core, so their moment and levels are left out. Its PAW file is pslibrary's, regenerated with an added f projector that was set by agreement with VASP.", "Pr's filled 4f level can really lie above the anions' bands, and narrow the gap greatly.", "The gap in r²SCAN is typically 20 to 30% too narrow, by our tests.", "With spin–orbit coupling a gap in r²SCAN is usually too narrow, so it needn't be nearer the real one than the gap without.", "The ground state's values with spin–orbit coupling are our DFT code's without it, plus the changes that VASP finds in r²SCAN, since our DFT code can't add it with our PAW files that hold 4f electrons in the core."], "caution": "Some of these results are doubtful; see the notes after them.", "values": {"net_doping_per_cm3": [1e+18, 1e+19, 1e+20, 1e+21], "seebeck_coefficient_microvolt_per_K": {"300 K": [-346, -162, -46, null], "600 K": [-437, -244, -89, null], "900 K": [-492, -296, -125, null]}, "seebeck_coefficient_with_scattering_by_density_of_states_microvolt_per_K": {"300 K": [-300, -124, -24, null], "600 K": [-387, -197, -51, null], "900 K": [-438, -244, -80, null]}, "seebeck_coefficient_by_axis_microvolt_per_K": {"a": {"300 K": [-346, -163, -47, null], "600 K": [-438, -246, -91, null], "900 K": [-494, -299, -129, null]}, "c": {"300 K": [-344, -160, -40, null], "600 K": [-430, -237, -75, null], "900 K": [-478, -282, -102, null]}}, "conductivity_over_relaxation_time_1e18_per_ohm_m_s": {"300 K": [0.093, 0.92, 8.4, null], "600 K": [0.09, 0.89, 8.3, null], "900 K": [0.086, 0.86, 8.1, null]}, "conductivity_over_relaxation_time_by_axis_1e18_per_ohm_m_s": {"a": {"300 K": [0.11, 1.1, 11, null], "600 K": [0.11, 1.1, 10, null], "900 K": [0.11, 1.1, 10, null]}, "c": {"300 K": [0.052, 0.51, 4.3, null], "600 K": [0.048, 0.48, 4.1, null], "900 K": [0.045, 0.44, 3.7, null]}}, "fermi_level_above_the_conduction_band_bottom_eV": {"300 K": [-0.04, 0.04, 0.23, null], "600 K": [-0.13, 0.0, 0.22, null], "900 K": [-0.25, -0.06, 0.2, null]}, "conductivity_mass_in_electron_masses": {"300 K": [0.3, 0.31, 0.33, null], "600 K": [0.31, 0.32, 0.34, null], "900 K": [0.33, 0.33, 0.35, null]}, "seebeck_mass_in_electron_masses": {"300 K": [0.32, 0.32, 0.33, null], "600 K": [0.32, 0.32, 0.34, null], "900 K": [0.33, 0.33, 0.34, null]}, "highest_power_factor_over_relaxation_time_1e10_W_per_m_K2_s": {"300 K": 2.5, "600 K": 6.9, "900 K": 13}, "doping_at_that_power_factor_per_cm3": {"300 K": 2e+19, "600 K": 5e+19, "900 K": 9e+19}, "seebeck_coefficient_at_that_power_factor_microvolt_per_K": {"300 K": -131, "600 K": -132, "900 K": -132}, "gap_of_these_bands_eV": 2.22}, "structure": {"cell": {"a": 3.94, "c": 9.119}, "sites": [["Pr", "1a", 0, 0, 0], ["Bi", "2h", 0.5, 0.5, 0.282], ["O", "4i", 0, 0.5, 0.1642], ["Cl", "1b", 0, 0, 0.5]], "relaxed_in": "r²SCAN", "starting_structure": "a measured one from the Crystallography Open Database"}, "ground_state": {"method": "r²SCAN", "program": "our DFT code", "energy_above_hull_meV_per_atom": 0, "magnetic_order_without_4f_moments": "none"}, "notes_on_the_results": {"notes": ["The bands are r²SCAN's, corrected by a fit to HSE06's own levels at 58 k-points. Near the edges the fit misses a point that is left out of it by about 4 meV, on average.", "The bands have a gap of 2.22 eV, against a gap of 1.70 eV in r²SCAN. The 4f electrons of Pr are held in the core. That leaves out their moments, which would scatter the carriers, and their levels, which may lie in the gap and trap them.", "Within 0.3 eV of their bottom, the conduction bands have minima at Γ (one valley).", "These bands leave out spin–orbit coupling, which our DFT code can't give with the PAW files that we made to hold 4f in the core. It would change the coefficient wherever it splits or moves a band's edge. In VASP's r²SCAN, the bands have a gap of 1.55 eV with it, and a gap of 1.69 eV without.", "The sums count the calculated bands' states within 1.2 eV of the band edges, with BoltzTraP2's limit on the Fermi function's argument (fd._FD_XMAX) set to 60. For the second set, our script finds the mean squared velocity at each energy in bins of 0.005 meV, on up to eight randomly shifted k-meshes.", "BoltzTraP2 interpolated the bands from 679 k-points that symmetry leaves distinct, and misses further points near the edges by about 1 meV. The crystal's lattice planes lie up to 9.1 Å apart, so each k-point near a band edge was put on a line of 16 across the zone, at right angles to those planes. As a check, the sums were repeated with lines of half as many, and with a Fourier series that is smoother from one line to the next, each time with other random shifts. That changes the given tables of Seebeck coefficients and conductivities by 1% or less, with a coefficient's size taken as at least 86 μV/K and at most 500.", "A null Seebeck coefficient at one doping is where the Fermi level would lie over 0.5 eV beyond the gap, which wasn't calculated.", "The remaining notes are on the crystal's structure and ground state.", "The ground state's band edges weren't searched for again with spin–orbit coupling, so its gap with that may be too wide."]}, "run_times": {"this_property": ["Our DFT code, r²SCAN single point with band energies, 5 runs (8 atoms, 64 k-points): from 6 s (bands at 10 k-points) to 16 s (bands at 115 k-points) on 4 vCPUs (AMD EPYC), summing to 47 s.", "Gaussian-process model of a hybrid's correction to the bands, 3 runs: 1 to 2 s each on 4 vCPUs (AMD EPYC), summing to 4 s.", "Our DFT code, HSE06 single point with band energies, 2 runs (8 atoms, 36 k-points, light settings): 93 s (bands at 20 k-points) and 2.4 min (bands at 28 k-points) on 16 vCPUs (AMD EPYC).", "Our DFT code, r²SCAN single point with band energies, 3 runs (8 atoms, 64 k-points): from 15 s to 20 s (both of those: bands at 171 k-points) on 16 vCPUs (Intel Xeon), summing to 52 s.", "BoltzTraP2, band interpolation and Boltzmann transport, 3 runs (8 atoms, 5 bands): from 16 s (369 irreducible k-points) to 17 s (679 irreducible k-points) on 4 vCPUs (AMD EPYC), summing to 50 s.", "BoltzTraP2, band interpolation and search for valleys (8 atoms, 5 bands, 171 irreducible k-points): 4 s on 4 vCPUs (AMD EPYC).", "Together these used 84 vCPU-minutes."]}}